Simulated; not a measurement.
{"formula": "Na3GdI2Br4", "space_group": "C2", "property": "refractive index and optical absorption", "method": {"name": "r²SCAN+rVV10 by independent particles, moved to HSE06's gap, without excitons, local fields, phonons or spin–orbit coupling", "program": "dft", "known_error": "We have no test on magnets, and in our tests on 54 other crystals with direct gaps over 1.2 eV, it missed the refractive index measured below the gap by 3% on average."}, "notes": ["In a magnet one shift for all transitions is crude, and those within an ion's own shell, which colour many such crystals, are missing. If p, d or f levels of I form a band edge, spin–orbit coupling mixes them, which can brighten a weak or forbidden transition, though not one that parity forbids, and can shrink the spread between polarisations. r²SCAN+rVV10 misplaces the f levels of Gd, so the transitions from or to them are unreliable.", "Spin–orbit coupling, which is left out, narrows the band gap by an estimated 0.32 eV, and may move the onsets by as much.", "The onsets rest on HSE06's gap, which is too narrow in such halides, and leave out excitons, which lower a real edge and so take back part of that error. In our tests on five, that gap lay from 1.5 eV under the measured edge of absorption to 0.3 above it.", "Coordinates of k are in the reciprocal axes of the conventional cell.", "The remaining notes are on the crystal's structure and ground state.", "The gap of a halide in r²SCAN+rVV10 is typically 25 to 35% too narrow, by our tests.", "With spin–orbit coupling a gap in r²SCAN+rVV10 is usually too narrow, so it needn't be nearer the real one than the gap without.", "r²SCAN+rVV10 can choose the wrong magnetic order, or give one to a crystal that really has none."], "caution": "The crystal's structure or ground state is in some doubt; see the notes after the results.", "values": {"refractive_index_at_long_wavelengths": 1.76, "electronic_permittivity": 3.1, "refractive_index_at_589_nm": 1.79, "refractive_index_at_589_nm_by_polarisation": {"at 20° from c": 1.78, "along b": 1.8, "at 42° from a": 1.8}, "birefringence_at_long_wavelengths": 0.022, "birefringence_at_589_nm": 0.026, "abbe_number": 33, "onset_of_direct_absorption_at_1_per_μm_eV": 4.39, "onset_above_band_gap_eV": 0.12, "onset_of_direct_absorption_at_10_per_μm_eV": 5.92, "direct_absorption_at_589_nm_per_μm": 0, "efficiency_of_an_ideal_solar_cell_0.5_μm_thick_by_direct_absorption_percent": 0.0}, "structure": {"cell": {"a": 7.532, "b": 12.646, "c": 7.506, "beta": 112.36}, "sites": [["Na", "2a", 0, 0, 0], ["Na", "2a", 0, 0.322, 0], ["Na", "2b", 0, 0.4932, 0.5], ["Gd", "2a", 0, 0.6726, 0], ["I", "4c", 0.258, 0.5021, 0.2624], ["Br", "4c", 0.226, 0.6613, 0.7719], ["Br", "4c", 0.2501, 0.8296, 0.2284]], "relaxed_in": "r²SCAN+rVV10", "starting_structure": "a calculated one, made by putting other elements into a structure from the Materials Project or the Crystallography Open Database and relaxing it with the learned potential PET-OMat"}, "ground_state": {"method": "r²SCAN+rVV10", "program": "dft", "energy_above_hull_meV_per_atom": 20, "magnetic_order": "ferromagnetic", "kind_of_order_is_decided_in_this_method": false}, "notes_on_the_results": {"notes": ["Every transition is moved up by 1.52 eV, which makes the least direct gap 4.30 eV, as in HSE06. The band gap in HSE06 is 4.27 eV, and without phonons nothing is absorbed between the two.", "The transition across r²SCAN+rVV10's least direct gap, at the zone-boundary point k = (0, 1, 0), is forbidden or nearly so: its Kane energy 2|p|²/m is under 0.01 eV. The first transition at that point whose mean Kane energy is 1 eV or more lies 1.87 eV higher.", "Some polarisation reaches 1 per μm at 4.36 eV, and at 4.93 eV all of them do, a spread of 0.57 eV. The first polarisation lies at 55° from c and the last at 33° from a, 90° apart. In between, the strongest absorption falls back to 1.0 per μm, at 4.85 eV.", "Up to 11 eV, the mean ε₂, smoothed by 0.1 eV, has peaks of 0.50 at 5.5 eV, 2.0 at 6.2 eV, 2.9 at 6.9 eV and 5.2 at 9.7 eV.", "The remaining notes are on the crystal's structure and ground state.", "The magnetic order is undecided, since the lowest states are too close to rank with confidence. The spins lie 7.4 Å or more apart and hardly couple, so they would be paramagnetic at all but the lowest temperatures."]}, "run_times": {"this_property": ["HSE06 single point with band energies (10 atoms, 3×3×3 k-mesh, bands at 7 k-points, spin-polarised): 62 s on 16 vCPUs (Intel Xeon).", "r²SCAN+rVV10 single point with independent-particle optics (10 atoms, 150 k-points, 75-point k-mesh for the optics, 127 bands, k·p interpolation between the k-points, spin-polarised): 52 s on 16 vCPUs (AMD EPYC).", "r²SCAN+rVV10 single point with independent-particle optics (10 atoms, 150 k-points, 1 k-point for the optics, 36 empty bands, spin-polarised): 56 s on 16 vCPUs (AMD EPYC).", "Together these used 45 vCPU-minutes."]}}